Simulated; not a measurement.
{"formula": "Li3Co9O16", "space_group": "P1", "property": "refractive index and optical absorption", "method": {"name": "r²SCAN+U by independent particles, moved to HSE06's gap, without excitons, local fields, phonons or spin–orbit coupling", "program": "dft", "known_error": "We have no test on magnets, and in our tests on 54 other crystals with direct gaps over 1.2 eV, it missed the refractive index measured below the gap by 3% on average."}, "notes": ["In a magnet one shift for all transitions is crude, and those within an ion's own shell, which colour many such crystals, are missing.", "The onsets share the error of HSE06's gap. In our tests on 44 magnetic insulators of 3d metals, HSE06 missed the measured gap, mostly an edge of absorption, by 0.7 eV on average, and was usually too wide.", "Coordinates of k are in the reciprocal axes of the conventional cell.", "The remaining notes are on the crystal's structure and ground state.", "The crystal's structure is within 0.1 Å of space group P2.", "In our tests on oxides, the gap in r²SCAN with a U missed measured ones by 0.5 eV on average, and was about as often too wide as too narrow.", "r²SCAN+U can choose the wrong magnetic order, or give one to a crystal that really has none.", "With a U, an order of the d orbitals can distort a crystal far more than it really does."], "caution": "Some of these results are doubtful; see the notes after them.", "values": {"refractive_index_at_long_wavelengths": 2.57, "electronic_permittivity": 6.61, "refractive_index_at_589_nm": 3.11, "refractive_index_at_589_nm_by_polarisation": {"at 43° from b": 2.89, "at 46° from a": 3.05, "at 15° from c": 3.39}, "birefringence_at_long_wavelengths": 0.133, "birefringence_at_589_nm": 0.495, "abbe_number": null, "onset_of_direct_absorption_at_1_per_μm_eV": 2.0, "onset_above_band_gap_eV": 0.16, "onset_of_direct_absorption_at_10_per_μm_eV": 2.49, "direct_absorption_at_589_nm_per_μm": 4.2, "efficiency_of_an_ideal_solar_cell_0.5_μm_thick_by_direct_absorption_percent": 21.5}, "structure": {"cell": {"a": 5.653, "b": 5.677, "c": 7.994, "alpha": 90.03, "beta": 90.04, "gamma": 90.55}, "sites": [["Li", "1a", 0, 0, 0], ["Li", "1a", 0.0043, 0.5001, 0.2586], ["Li", "1a", 0.5006, 0.4999, 0.5098], ["Co", "1a", 0.0023, 0.2537, 0.6315], ["Co", "1a", 0.0024, 0.7464, 0.6316], ["Co", "1a", 0.247, 0.501, 0.881], ["Co", "1a", 0.2487, 0.0011, 0.3793], ["Co", "1a", 0.5011, 0.7497, 0.1313], ["Co", "1a", 0.5024, 0.2511, 0.1311], ["Co", "1a", 0.5044, 0.9993, 0.7552], ["Co", "1a", 0.7533, 0.999, 0.3794], ["Co", "1a", 0.7564, 0.4992, 0.8811], ["O", "1a", 0.0004, 0.2777, 0.8677], ["O", "1a", 0.003, 0.7222, 0.8678], ["O", "1a", 0.0064, 0.7799, 0.3922], ["O", "1a", 0.0086, 0.2203, 0.3919], ["O", "1a", 0.2264, 0.5019, 0.6465], ["O", "1a", 0.2272, 0.0016, 0.6156], ["O", "1a", 0.2803, 0.0018, 0.14], ["O", "1a", 0.2845, 0.5019, 0.1229], ["O", "1a", 0.4931, 0.7766, 0.3646], ["O", "1a", 0.4976, 0.2737, 0.8986], ["O", "1a", 0.5002, 0.2232, 0.3652], ["O", "1a", 0.5067, 0.7256, 0.899], ["O", "1a", 0.7196, 0.9984, 0.1399], ["O", "1a", 0.721, 0.4986, 0.1237], ["O", "1a", 0.7783, 0.4983, 0.6455], ["O", "1a", 0.7786, 0.9983, 0.6149]], "relaxed_in": "r²SCAN+U (U = 2.3 eV on Co)", "starting_structure": "a guess, made by putting other elements into another crystal's structure, and relaxing or resizing it with learned potentials"}, "ground_state": {"method": "r²SCAN+U", "program": "dft", "energy_above_hull_meV_per_atom": 18, "magnetic_order": "ferrimagnetic", "kind_of_order_is_decided_in_this_method": false}, "notes_on_the_results": {"notes": ["Every transition is moved up by 0.92 eV, which makes the least direct gap 1.85 eV, as in HSE06. That is also its band gap, to within 0.02 eV.", "The transition across r²SCAN+U's least direct gap, at the zone-boundary point k = (0.5, −0.5, 0), is forbidden or nearly so: its Kane energy 2|p|²/m is under 0.01 eV. The first transition at that point whose mean Kane energy is 1 eV or more lies 2.01 eV higher.", "Some polarisation reaches 1 per μm at 1.96 eV, and at 2.07 eV all of them do, a spread of 0.11 eV. The first polarisation lies at 14° from c and the last at 35° from b, 87° apart.", "Up to 9 eV, the mean ε₂, smoothed by 0.1 eV, has a peak of 8.2 at 4.9 eV.", "Light of 589 nm lies above the direct gap, so the index there is the real part of a complex one, which we haven't tested and which can change fast with the wavelength. The mean index rises by 0.1590 from 656 to 486 nm, for an Abbe number of 13.3, which doesn't count, since the crystal absorbs at or near those wavelengths.", "Sunlight (AM1.5G) offers 18.6 mA/cm² above the band gap of 1.84 eV, of which a film 500 nm thick on a mirror, with no reflection at its front, absorbs 15.2. With only the radiative loss of a perfect absorber with that gap, a film's efficiency would be 21.5%.", "The remaining notes are on the crystal's structure and ground state.", "The crystal's relaxation began in space group P-4m2 with 28 atoms in the primitive cell, and didn't keep that symmetry.", "The magnetic order is undecided, since the lowest states are too close to rank with confidence.", "The gap depends on the order: in r²SCAN+U and on the same k-points, another state, with opposed spins and no net moment, has a gap that is 0.06 eV narrower."]}, "run_times": {"this_property": ["HSE06 single point with band energies (28 atoms, 36 k-points, bands at 9 k-points, spin-polarised): 5.8 min on 16 vCPUs (Intel Xeon).", "r²SCAN+U single point with independent-particle optics (28 atoms, 160 k-points, 241 bands, k·p interpolation between the k-points, spin-polarised): 6.0 min on 16 vCPUs (Intel Xeon).", "r²SCAN+U single point with independent-particle optics (28 atoms, 160 k-points, 1 k-point for the optics, 79 empty bands, spin-polarised): 34 min on 16 vCPUs (Intel Xeon).", "Together these used 12 vCPU-hours."]}}